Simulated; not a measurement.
{"formula": "Cr2P3", "space_group": "C2/m", "property": "plasma frequency and Fermi velocity", "method": {"name": "r²SCAN", "program": "The DFT code and BoltzTraP2 26.3.1", "known_error": "In our tests on 28 metals, its plasma frequencies missed the measured ones by 13% in the median and were mostly too high, most of all in the magnets Fe and FeSn, at 1.7 and 2.6 times the measured."}, "notes": ["BoltzTraP2 interpolated the bands from 585 irreducible k-points. The sums over the Fermi surface are at 300 K, without spin–orbit coupling. The plasma frequency is Drude's, unscreened. All electrons are taken to have one mean free path λ, which isn't calculated. Correlations that make electrons heavier are left out.", "These are the figures of the magnetic order that is given, and can change much with that order.", "The remaining notes are on the crystal's structure and ground state.", "r²SCAN puts the magnetic metals Cr, Fe and Co too low in energy beside many of their compounds, so one that has been made can seem unstable, most of all where that element is among its competing phases.", "r²SCAN can give a metal moments that are too large, or that the real one lacks, and can choose the wrong order."], "caution": "The crystal's structure or ground state is in some doubt; see the notes after the results.", "values": {"plasma_frequency_eV": 2.01, "rms_fermi_velocity_1e5_m_per_s": 3.59, "resistivity_times_mean_free_path_1e-16_ohm_m2": 44.8, "lowest_plasma_frequency_eV": 1.24, "highest_plasma_frequency_eV": 2.72, "resistivity_times_mean_free_path_along_best_axis_1e-16_ohm_m2": 26.0, "resistivity_times_mean_free_path_along_worst_axis_1e-16_ohm_m2": 99.5}, "structure": {"cell": {"a": 11.786, "b": 3.417, "c": 8.638, "beta": 123.06}, "sites": [["Cr", "4i", 0.1353, 0, 0.3539], ["Cr", "4i", 0.2441, 0, 0.1367], ["P", "4i", 0.1024, 0, 0.8178], ["P", "4i", 0.3799, 0, 0.4652], ["P", "4i", 0.4, 0, 0.8695]], "relaxed_in": "r²SCAN", "starting_structure": "a guess, made by putting other elements into a known structure and scaling its cell"}, "ground_state": {"method": "r²SCAN", "program": "dft", "energy_above_hull_meV_per_atom": 115, "magnetic_order": "antiferromagnetic"}, "notes_on_the_results": {"notes": ["The plasma frequency is 2.72 eV along b, 1.80 at 15° from the normal to the ab plane and 1.24 at 15° from a, with a root mean square of 2.01. On their own k-mesh, these sums have 0.18 states per eV and atom at the Fermi level.", "The resistivity times λ is 26.0 × 10⁻¹⁶ Ω m² along b, 54.3 at 16° from c and 99.5 at 16° from the normal to the bc plane, with a harmonic mean of 44.8.", "The remaining notes are on the crystal's structure and ground state.", "Started from a learned potential's guess instead, DFT relaxes the crystal into another form, with space group C2/m and 13.35 Å³ per atom, which is 16 meV per atom lower, and which the energy above the hull doesn't count."]}, "run_times": {"this_property": ["r²SCAN single point with band energies, 6 runs (20 atoms, 405 k-points, spin-polarised): from 43 s (bands at 88 k-points) to 80 s (bands at 320 k-points) on 16 vCPUs (AMD EPYC), summing to 6.2 min.", "BoltzTraP2, band interpolation and Boltzmann transport, 3 runs (20 atoms, 14 bands): from 4 s (88 irreducible k-points) to 5 s (585 irreducible k-points) on 4 vCPUs (AMD EPYC), summing to 13 s.", "Together these used 99 vCPU-minutes."]}}